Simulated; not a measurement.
{"formula": "Te2Se", "space_group": "R3m", "property": "band gap under pressure", "method": {"name": "r²SCAN+rVV10, from cells of slightly less and more volume with the shape and atoms relaxed, at 0 K", "program": "dft", "known_error": "In our tests of r²SCAN on nine mostly stiff crystals without moments, the gap's dE/d ln V was on average 1.0 eV from the measured one and its dE/dP 7 meV per GPa, though a soft crystal's error per GPa can be many times that."}, "notes": ["Its molecules, chains or layers are only weakly bound to one another, so the modulus, and any slope per GPa, is rough.", "The slopes leave out spin–orbit coupling, which can change them.", "The remaining notes are on the crystal's structure and ground state.", "Without spin–orbit coupling, a narrow gap in r²SCAN+rVV10 of a compound of Sb, Te, Hg or Tl can be too wide as well as too narrow.", "With spin–orbit coupling a gap in r²SCAN+rVV10 is usually too narrow, so it needn't be nearer the real one than the gap without."], "values": {"gap_slope_with_pressure_meV_per_GPa": null, "gap_slope_with_log_volume_eV": null, "least_direct_gap_slope_with_log_volume_eV": 1.79, "hydrostatic_bulk_modulus_GPa": 26.0}, "structure": {"cell": {"a": 4.064, "c": 19.471}, "sites": [["Te", "3a", 0, 0, 0], ["Te", "3a", 0, 0, 0.237], ["Se", "3a", 0, 0, 0.4878]], "relaxed_in": "r²SCAN+rVV10", "starting_structure": "a calculated one from the Open Quantum Materials Database"}, "ground_state": {"method": "r²SCAN+rVV10", "program": "dft", "energy_above_hull_meV_per_atom": 61, "band_gap_eV": 0.6, "band_gap_with_spin_orbit_eV": 0.32, "magnetic_order": "none"}, "notes_on_the_results": {"notes": ["With 2% less and more volume (steps of 0.02 in ln V), and the shape and atoms relaxed, the pressure changes by +0.57 and −0.47 GPa, which is a bulk modulus of 26.0 GPa. Each 1% of volume changes a by 0.18% and c by 0.63%.", "The r²SCAN+rVV10 gap changes by −40 meV when squeezed and by +5 meV when stretched. Those make no single slope, as the bottom of the conduction bands moves to another k-point when stretched. The squeezed side alone gives a dE/d ln V of 1.99 eV and the stretched side 0.24, and neither counts as a result.", "The least direct gap changes by −35 meV when squeezed and by +37 meV when stretched, so its dE/d ln V is 1.79 eV and its dE/dP is −68.6 meV per GPa.", "The remaining notes are on the crystal's structure and ground state.", "The crystal lies 61 meV per atom above another structure of this formula, one from our own calculations in space group C2, whose strongest bonds, judged by their lengths, form chains."]}, "run_times": {"this_property": ["r²SCAN+rVV10 relaxation in a fixed cell, 5 runs (3 atoms, 500 k-points): from 10 s (1 step) to 16 s (4 steps) on 4 vCPUs (AMD EPYC), summing to 67 s.", "r²SCAN+rVV10 single point with band energies, 3 runs (3 atoms, 256 k-points, bands at 43 k-points): 7 to 8 s each on 4 vCPUs (AMD EPYC), summing to 23 s.", "Together these used 6.0 vCPU-minutes."]}}